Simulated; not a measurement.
{"formula": "Pb2CdO2F2", "space_group": "C2/m", "property": "effective masses", "method": {"name": "r²SCAN+rVV10 without spin–orbit coupling or phonons, as the bare bands' conductivity masses, averaged over each edge's carriers at 300 K", "program": "The DFT code and BoltzTraP2 26.3.1", "known_error": "We have no test on bands as narrow as its holes', whose masses depend strongly on the functional, and whose real carriers often hop as small polarons, while in our tests the electrons' masses of 12 semiconductors were 8% off HSE06's."}, "notes": ["A carrier's mass is the harmonic mean over directions.", "The distance to the next band is the least at one k-point, among the states within 0.1 eV of the edge.", "Spin–orbit coupling on its heavy atoms can change the masses markedly.", "Coordinates of k are in the reciprocal axes of the conventional cell.", "The remaining notes are on the crystal's structure and ground state.", "The gap in r²SCAN+rVV10 is typically 20 to 30% too narrow, by our tests."], "caution": "Some of these results are doubtful; see the notes after them.", "values": {"electron_mass_mₑ": 0.5, "electron_masses_by_direction_mₑ": {"at 4° from the normal to the bc plane": 0.38, "along b": 0.53, "at 4° from c": 0.66}, "electron_mass_within_layers_mₑ": 0.51, "electron_density_of_states_mass_mₑ": 0.79, "effective_density_of_conduction_states_at_300_K_per_cm3": 1.8e+19, "conduction_bottom_at": "near k = (0.67, 0, −0.56)", "distance_to_the_next_conduction_band_eV": 1.11, "hole_mass_mₑ": 3.7, "hole_masses_by_direction_mₑ": {"at 10° from [10−1]": 2.1, "along b": 4.6, "at 20° from [101]": 8.7}, "hole_mass_within_layers_mₑ": 5.8, "hole_density_of_states_mass_mₑ": 5.8, "effective_density_of_valence_states_at_300_K_per_cm3": 3.5e+20, "valence_top_at": "zone-boundary point k = (0, 0, 0.5)", "distance_to_the_next_valence_band_eV": 0.74}, "structure": {"cell": {"a": 11.197, "b": 3.609, "c": 6.859, "beta": 118.46}, "sites": [["Pb", "4i", 0.1903, 0, 0.6712], ["Cd", "2a", 0, 0, 0], ["O", "4i", 0.1809, 0, 0.3159], ["F", "4i", 0.3826, 0, 0.0527]], "relaxed_in": "r²SCAN+rVV10", "starting_structure": "a calculated one from the Open Quantum Materials Database"}, "ground_state": {"method": "r²SCAN+rVV10", "program": "dft", "energy_above_hull_meV_per_atom": 28, "magnetic_order": "none"}, "notes_on_the_results": {"notes": ["HSE06 puts the valence top near k = (0, 0.22, 0), so the holes' masses may differ from these."]}, "run_times": {"this_property": ["r²SCAN+rVV10 single point with band energies, 2 runs (7 atoms, 80 k-points): 7 s (bands at 1 k-point) and 14 s (bands at 128 k-points) on 4 vCPUs (Intel Xeon).", "r²SCAN+rVV10 single point with band energies, 4 runs (7 atoms, 80 k-points): from 5 s (bands at 251 k-points) to 16 s (bands at 285 k-points) on 16 vCPUs, summing to 34 s.", "BoltzTraP2, band interpolation and Boltzmann transport (7 atoms, 2 bands, 624 irreducible k-points): 10 s on 4 vCPUs (AMD EPYC).", "Together these used 11 vCPU-minutes."]}}